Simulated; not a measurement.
{"material": "monolayer GaSe on ZrN(100)", "family": "contacts to monolayer semiconductors", "design": {"channel": "GaSe", "contact": "ZrN", "face": null}, "system": "monolayer GaSe on ZrN(100)", "channel": "GaSe", "contact": "ZrN", "contact_structure": "rock salt", "contact_face": "(100)", "method": "One unstrained sheet on a slab of the contact, relaxed in r²SCAN+rVV10 by our DFT code, with 0.1 eV of Gaussian smearing, from a structure that the learned potential PET-MAD had chosen and relaxed. The free sheet's HSE06 band edges, with spin–orbit shifts from r²SCAN in VASP, are placed by the electrostatic potential at the sheet's innermost atoms. The values are the cells' weighted mean.", "check_against_measurements": {"summary": "Against published spectra of 18 monolayers on clean conductors (such as those of Bruix et al.), hole barriers were 0.20 eV off (root mean square, and 0.64 at worst), and the change from one channel to another 0.13 eV off, while three monolayer transistors' electron barriers (Xing et al. and Liu et al.) were 0.16 to 0.63 eV under the calculated ones. The change from one contact to another is much less sure: in those spectra it was 0.23 eV off, no better than predicting no change (0.20), and in devices, mostly of thicker flakes that were calculated as one sheet, it was 0.34 eV off against 0.42, a gain that rests on one laboratory's series, with only 5 of 14 large calculated changes measured at half their size or more. One more measured contact gave no result, as its relaxation didn't settle. A later comparison, with one spectrum each of MoSSe, WSSe, PtTe₂, phosphorene, arsenene and PbI₂ (such as that of Sakano et al.), was worse: their hole barriers were 0.38 eV off (0.73 for phosphorene), and a change of channel 0.41 eV, against 0.73 for predicting none. Beyond those, only the dichalcogenides of Mo and W, PtSe₂, InSe and GaSe were compared. The other properties, the metallic compounds and most of the other contacts weren't.", "properties": {"electron barrier": {"bar": "missed, with an error of 0.23 eV in a change of contact in spectra, against 0.20 for predicting no change, though it met the bar in devices and, over all the spectra, for a change of channel", "least_change_taken_as_resolved": "0.45 eV"}, "hole barrier": {"bar": "missed, with an error of 0.23 eV in a change of contact in spectra, against 0.20 for predicting no change, though it met the bar in devices and, over all the spectra, for a change of channel", "least_change_taken_as_resolved": "0.45 eV"}}, "failed": {"a barrier's change between two contacts, against spectra": "an error in a change of 0.23 eV, against a bar of 0.40 and 0.20 for predicting no change, though it beat that against devices"}}, "limits": "This is an ideal, clean and static contact to an undoped sheet, unlike a metal that is evaporated straight onto one. The free sheet's edges are moved rigidly, which leaves out the contact's screening of the gap and the mixing of their states. Barriers read from transistors can be far lower. Only pure Fe, Co and Ni have spin, and no charge density wave is looked for, though a contact's free top layer can relax into one. The sheet can shift one thin slab's work function by up to about 0.3 eV.", "caution": "Some of these results are doubtful; see the notes after them.", "definitions": "The electron barrier is the sheet's conduction edge less the Fermi level, and the hole barrier the Fermi level less its valence edge. The spacing is between the two facing planes of atoms. The work of separation parts the two without letting either relax.", "free_sheet": {"structure": "GaSe type", "lattice_A": [3.75, 3.75], "ionisation_energy_eV": 6.312, "electron_affinity_eV": 3.324}, "values": {"electron_barrier_eV": 0.48, "hole_barrier_eV": 2.508, "work_function_of_slab_underside_eV": 2.2, "vacuum_level_change_on_adding_sheet_eV": 1.662, "rigid_work_of_separation_J_per_m2": 1.222, "spacing_between_outer_planes_A": 2.894}, "cells": [{"contact_thickness": "4 planes", "contact_strains": [0.0139, 0.0035], "area_A2": 85.26, "weight": 0.5, "values": {"electron_barrier_eV": 0.662, "hole_barrier_eV": 2.326, "work_function_of_slab_underside_eV": 2.161, "vacuum_level_change_on_adding_sheet_eV": 1.876, "rigid_work_of_separation_J_per_m2": 1.537, "spacing_between_outer_planes_A": 2.876}, "largest_force_eV_per_A": 0.023, "structure_from_learned_potential": {"cell_A": [[-0.0, 6.496, 0.0], [-13.126, -3.248, 0.0], [0.0, 0.0, 28.754]], "symbols": ["Ga", "Ga", "Se", "Se", "Ga", "Ga", "Se", "Se", "Ga", "Ga", "Se", "Se", "Ga", "Ga", "Se", "Se", "Ga", "Ga", "Se", "Se", "Ga", "Ga", "Se", "Se", "Ga", "Ga", "Se", "Se", "Zr", "Zr", "Zr", "Zr", "Zr", "Zr", "Zr", "Zr", "N", "N", "N", "N", "N", "N", "N", "N", "Zr", "Zr", "Zr", "Zr", "Zr", "Zr", "Zr", "Zr", "N", "N", "N", "N", "N", "N", "N", "N", "Zr", "Zr", "Zr", "Zr", "Zr", "Zr", "Zr", "Zr", "N", "N", "N", "N", "N", "N", "N", "N", "Zr", "Zr", "Zr", "Zr", "Zr", "Zr", "Zr", "Zr", "N", "N", "N", "N", "N", "N", "N", "N"], "positions_A": [[-11.28, 4.341, 20.576], [-11.275, 4.35, 18.124], [-11.267, 6.523, 21.702], [-11.236, 6.503, 16.938], [-7.543, 4.352, 20.569], [-7.541, 4.354, 18.107], [-7.512, 6.521, 21.718], [-7.454, 6.508, 16.908], [-9.38, 7.614, 20.564], [-9.367, 7.612, 18.099], [-9.402, 9.767, 21.746], [-9.437, 9.768, 16.898], [-3.792, 4.365, 20.562], [-3.792, 4.365, 18.097], [-3.768, 6.519, 21.743], [-3.717, 6.52, 16.896], [-5.627, 7.602, 20.568], [-5.618, 7.6, 18.106], [-5.657, 9.769, 21.72], [-5.704, 9.756, 16.909], [-0.022, 4.368, 20.564], [-0.016, 4.366, 18.1], [-0.022, 6.518, 21.754], [-0.014, 6.526, 16.901], [-1.89, 7.588, 20.576], [-1.883, 7.596, 18.123], [-1.904, 9.771, 21.7], [-1.922, 9.75, 16.939], [-0.001, 0.002, 13.896], [-3.313, -0.0, 13.887], [-6.608, -0.001, 13.872], [-9.874, -0.002, 13.849], [0.001, 3.246, 13.836], [-3.25, 3.246, 13.851], [-6.517, 3.248, 13.874], [-9.813, 3.248, 13.887], [-11.485, -1.629, 13.935], [-1.637, 1.618, 13.935], [-4.919, 1.621, 13.935], [-8.205, 1.626, 13.936], [-11.485, 1.629, 13.935], [-1.636, 4.876, 13.935], [-4.917, 4.874, 13.936], [-8.203, -1.627, 13.936], [-11.485, 1.624, 11.617], [-1.641, 4.872, 11.617], [-4.922, 4.872, 11.617], [-8.204, -1.624, 11.617], [-11.485, -1.624, 11.617], [-1.641, 1.624, 11.617], [-4.922, 1.624, 11.617], [-8.204, 1.624, 11.617], [-9.844, 3.248, 11.708], [-13.126, 3.248, 11.708], [-3.282, 0.0, 11.708], [-6.563, 0.0, 11.708], [-9.844, 0.0, 11.708], [-13.126, 0.0, 11.708], [-3.282, 3.248, 11.708], [-6.563, 3.248, 11.708], [-9.844, 0.0, 9.387], [-13.126, 0.0, 9.387], [-3.282, 3.248, 9.387], [-6.563, 3.248, 9.387], [-9.844, 3.248, 9.387], [-13.126, 3.248, 9.387], [-3.282, 0.0, 9.387], [-6.563, 0.0, 9.387], [-8.204, 1.624, 9.314], [-11.485, 1.624, 9.314], [-1.641, 4.872, 9.314], [-4.922, 4.872, 9.314], [-8.204, -1.624, 9.314], [-11.485, -1.624, 9.314], [-1.641, 1.624, 9.314], [-4.922, 1.624, 9.314], [-8.204, -1.624, 7.187], [-11.485, -1.624, 7.187], [-1.641, 1.624, 7.187], [-4.922, 1.624, 7.187], [-8.204, 1.624, 7.187], [-11.485, 1.624, 7.187], [-1.641, 4.872, 7.187], [-4.922, 4.872, 7.187], [-6.563, 0.0, 7.0], [-9.844, 0.0, 7.0], [0.0, 3.248, 7.0], [-3.282, 3.248, 7.0], [-6.563, 3.248, 7.0], [-9.844, 3.248, 7.0], [0.0, 6.496, 7.0], [-3.282, 0.0, 7.0]]}, "structure_after_dft": {"cell_A": [[-0.0, 6.496, 0.0], [-13.126, -3.248, 0.0], [0.0, 0.0, 28.754]], "symbols": ["Ga", "Ga", "Se", "Se", "Ga", "Ga", "Se", "Se", "Ga", "Ga", "Se", "Se", "Ga", "Ga", "Se", "Se", "Ga", "Ga", "Se", "Se", "Ga", "Ga", "Se", "Se", "Ga", "Ga", "Se", "Se", "Zr", "Zr", "Zr", "Zr", "Zr", "Zr", "Zr", "Zr", "N", "N", "N", "N", "N", "N", "N", "N", "Zr", "Zr", "Zr", "Zr", "Zr", "Zr", "Zr", "Zr", "N", "N", "N", "N", "N", "N", "N", "N", "Zr", "Zr", "Zr", "Zr", "Zr", "Zr", "Zr", "Zr", "N", "N", "N", "N", "N", "N", "N", "N", "Zr", "Zr", "Zr", "Zr", "Zr", "Zr", "Zr", "Zr", "N", "N", "N", "N", "N", "N", "N", "N"], "positions_A": [[-11.28, 4.429, 20.43], [-11.453, 4.379, 18.004], [-11.243, 6.585, 21.593], [-11.09, 6.48, 16.712], [-7.541, 4.375, 20.46], [-7.562, 4.353, 18.032], [-7.495, 6.551, 21.573], [-7.432, 6.514, 16.871], [-9.386, 7.639, 20.449], [-9.392, 7.614, 18.006], [-9.389, 9.795, 21.603], [-9.417, 9.761, 16.862], [-3.754, 4.391, 20.45], [-3.746, 4.365, 18.008], [-3.749, 6.548, 21.602], [-3.722, 6.512, 16.862], [-5.599, 7.623, 20.461], [-5.577, 7.601, 18.034], [-5.645, 9.799, 21.574], [-5.706, 9.762, 16.871], [-0.008, 4.586, 20.439], [-0.006, 3.287, 18.394], [-0.007, 6.69, 21.696], [-0.005, 6.338, 16.849], [-1.858, 7.677, 20.428], [-1.691, 7.621, 18.001], [-1.897, 9.832, 21.594], [-2.045, 9.728, 16.717], [-0.0, 0.015, 13.985], [-3.304, -0.006, 13.957], [-6.598, 0.001, 13.952], [-9.87, -0.006, 13.952], [0.0, 3.261, 13.93], [-3.256, 3.239, 13.952], [-6.529, 3.248, 13.953], [-9.822, 3.242, 13.958], [-11.491, -1.638, 13.923], [-1.634, 1.61, 13.924], [-4.921, 1.62, 13.947], [-8.206, 1.622, 13.94], [-11.491, 1.643, 13.925], [-1.636, 4.89, 13.925], [-4.92, 4.87, 13.941], [-8.204, -1.629, 13.947], [-11.485, 1.624, 11.668], [-1.641, 4.872, 11.668], [-4.922, 4.872, 11.668], [-8.204, -1.624, 11.668], [-11.485, -1.624, 11.668], [-1.641, 1.624, 11.668], [-4.922, 1.624, 11.668], [-8.204, 1.624, 11.668], [-9.844, 3.248, 11.79], [-13.126, 3.248, 11.79], [-3.282, 0.0, 11.79], [-6.563, 0.0, 11.79], [-9.844, 0.0, 11.79], [-13.126, 0.0, 11.79], [-3.282, 3.248, 11.79], [-6.563, 3.248, 11.79], [-9.844, 0.0, 9.473], [-13.126, 0.0, 9.473], [-3.282, 3.248, 9.473], [-6.563, 3.248, 9.473], [-9.844, 3.248, 9.473], [-13.126, 3.248, 9.473], [-3.282, 0.0, 9.473], [-6.563, 0.0, 9.473], [-8.204, 1.624, 9.372], [-11.485, 1.624, 9.372], [-1.641, 4.872, 9.372], [-4.922, 4.872, 9.372], [-8.204, -1.624, 9.372], [-11.485, -1.624, 9.372], [-1.641, 1.624, 9.372], [-4.922, 1.624, 9.372], [-8.204, -1.624, 7.263], [-11.485, -1.624, 7.263], [-1.641, 1.624, 7.263], [-4.922, 1.624, 7.263], [-8.204, 1.624, 7.263], [-11.485, 1.624, 7.263], [-1.641, 4.872, 7.263], [-4.922, 4.872, 7.263], [-6.563, 0.0, 7.12], [-9.844, 0.0, 7.12], [0.0, 3.248, 7.12], [-3.282, 3.248, 7.12], [-6.563, 3.248, 7.12], [-9.844, 3.248, 7.12], [0.0, 6.496, 7.12], [-3.282, 0.0, 7.12]]}}, {"contact_thickness": "5 planes", "contact_strains": [0.0139, 0.0035], "area_A2": 85.26, "weight": 0.5, "values": {"electron_barrier_eV": 0.298, "hole_barrier_eV": 2.69, "work_function_of_slab_underside_eV": 2.24, "vacuum_level_change_on_adding_sheet_eV": 1.448, "rigid_work_of_separation_J_per_m2": 0.907, "spacing_between_outer_planes_A": 2.912}, "largest_force_eV_per_A": 0.033, "structure_from_learned_potential": {"cell_A": [[-0.0, 6.496, 0.0], [-13.126, -3.248, 0.0], [0.0, 0.0, 31.058]], "symbols": ["Ga", "Ga", "Se", "Se", "Ga", "Ga", "Se", "Se", "Ga", "Ga", "Se", "Se", "Ga", "Ga", "Se", "Se", "Ga", "Ga", "Se", "Se", "Ga", "Ga", "Se", "Se", "Ga", "Ga", "Se", "Se", "Zr", "Zr", "Zr", "Zr", "Zr", "Zr", "Zr", "Zr", "N", "N", "N", "N", "N", "N", "N", "N", "Zr", "Zr", "Zr", "Zr", "Zr", "Zr", "Zr", "Zr", "N", "N", "N", "N", "N", "N", "N", "N", "Zr", "Zr", "Zr", "Zr", "Zr", "Zr", "Zr", "Zr", "N", "N", "N", "N", "N", "N", "N", "N", "Zr", "Zr", "Zr", "Zr", "Zr", "Zr", "Zr", "Zr", "N", "N", "N", "N", "N", "N", "N", "N", "Zr", "Zr", "Zr", "Zr", "Zr", "Zr", "Zr", "Zr", "N", "N", "N", "N", "N", "N", "N", "N"], "positions_A": [[-11.7, 4.341, 22.878], [-11.694, 4.345, 20.425], [-11.712, 6.526, 24.0], [-11.729, 6.5, 19.245], [-7.965, 4.342, 22.877], [-7.963, 4.346, 20.423], [-7.949, 6.525, 24.001], [-7.917, 6.5, 19.242], [-9.831, 7.619, 22.866], [-9.825, 7.613, 20.4], [-9.831, 9.767, 24.058], [-9.829, 9.771, 19.201], [-4.227, 4.356, 22.866], [-4.228, 4.352, 20.405], [-4.196, 6.523, 24.02], [-4.136, 6.507, 19.209], [-6.062, 7.616, 22.864], [-6.049, 7.611, 20.399], [-6.085, 9.769, 24.045], [-6.127, 9.765, 19.197], [-0.476, 4.368, 22.863], [-0.477, 4.365, 20.398], [-0.452, 6.521, 24.047], [-0.404, 6.519, 19.197], [-2.311, 7.603, 22.869], [-2.302, 7.598, 20.409], [-2.341, 9.772, 24.019], [-2.388, 9.753, 19.212], [-0.029, -0.0, 16.187], [-3.326, -0.001, 16.172], [-6.594, -0.002, 16.147], [-9.846, -0.001, 16.132], [0.028, 3.246, 16.145], [-3.237, 3.247, 16.17], [-6.53, 3.248, 16.186], [-9.842, 3.25, 16.197], [-11.482, -1.63, 16.24], [-1.638, 1.62, 16.241], [-4.923, 1.625, 16.242], [-8.204, 1.628, 16.241], [-11.482, 1.628, 16.241], [-1.636, 4.874, 16.243], [-4.921, 4.869, 16.242], [-8.203, -1.63, 16.241], [-11.485, 1.624, 13.934], [-1.641, 4.872, 13.934], [-4.922, 4.872, 13.934], [-8.204, -1.624, 13.934], [-11.485, -1.624, 13.934], [-1.641, 1.624, 13.934], [-4.922, 1.624, 13.934], [-8.204, 1.624, 13.934], [-9.844, 3.248, 13.978], [-13.126, 3.248, 13.978], [-3.282, 0.0, 13.978], [-6.563, 0.0, 13.978], [-9.844, 0.0, 13.978], [-13.126, 0.0, 13.978], [-3.282, 3.248, 13.978], [-6.563, 3.248, 13.978], [-9.844, 0.0, 11.653], [-13.126, 0.0, 11.653], [-3.282, 3.248, 11.653], [-6.563, 3.248, 11.653], [-9.844, 3.248, 11.653], [-13.126, 3.248, 11.653], [-3.282, 0.0, 11.653], [-6.563, 0.0, 11.653], [-8.204, 1.624, 11.651], [-11.485, 1.624, 11.651], [-1.641, 4.872, 11.651], [-4.922, 4.872, 11.651], [-8.204, -1.624, 11.651], [-11.485, -1.624, 11.651], [-1.641, 1.624, 11.651], [-4.922, 1.624, 11.651], [-8.204, -1.624, 9.379], [-11.485, -1.624, 9.379], [-1.641, 1.624, 9.379], [-4.922, 1.624, 9.379], [-8.204, 1.624, 9.379], [-11.485, 1.624, 9.379], [-1.641, 4.872, 9.379], [-4.922, 4.872, 9.379], [-6.563, 0.0, 9.346], [-9.844, 0.0, 9.346], [0.0, 3.248, 9.346], [-3.282, 3.248, 9.346], [-6.563, 3.248, 9.346], [-9.844, 3.248, 9.346], [0.0, 6.496, 9.346], [-3.282, 0.0, 9.346], [-6.563, 3.248, 7.194], [-9.844, 3.248, 7.194], [0.0, 0.0, 7.194], [-3.282, 0.0, 7.194], [-6.563, 0.0, 7.194], [-9.844, 0.0, 7.194], [0.0, 3.248, 7.194], [-3.282, 3.248, 7.194], [-4.922, 4.872, 7.0], [-8.204, -1.624, 7.0], [-11.485, -1.624, 7.0], [-1.641, 1.624, 7.0], [-4.922, 1.624, 7.0], [-8.204, 1.624, 7.0], [-11.485, 1.624, 7.0], [-1.641, 4.872, 7.0]]}, "structure_after_dft": {"cell_A": [[-0.0, 6.496, 0.0], [-13.126, -3.248, 0.0], [0.0, 0.0, 31.058]], "symbols": ["Ga", "Ga", "Se", "Se", "Ga", "Ga", "Se", "Se", "Ga", "Ga", "Se", "Se", "Ga", "Ga", "Se", "Se", "Ga", "Ga", "Se", "Se", "Ga", "Ga", "Se", "Se", "Ga", "Ga", "Se", "Se", "Zr", "Zr", "Zr", "Zr", "Zr", "Zr", "Zr", "Zr", "N", "N", "N", "N", "N", "N", "N", "N", "Zr", "Zr", "Zr", "Zr", "Zr", "Zr", "Zr", "Zr", "N", "N", "N", "N", "N", "N", "N", "N", "Zr", "Zr", "Zr", "Zr", "Zr", "Zr", "Zr", "Zr", "N", "N", "N", "N", "N", "N", "N", "N", "Zr", "Zr", "Zr", "Zr", "Zr", "Zr", "Zr", "Zr", "N", "N", "N", "N", "N", "N", "N", "N", "Zr", "Zr", "Zr", "Zr", "Zr", "Zr", "Zr", "Zr", "N", "N", "N", "N", "N", "N", "N", "N"], "positions_A": [[-11.696, 4.404, 22.751], [-11.691, 4.352, 20.324], [-11.705, 6.577, 23.879], [-11.763, 6.489, 19.103], [-7.966, 4.405, 22.751], [-7.963, 4.353, 20.323], [-7.956, 6.577, 23.881], [-7.879, 6.49, 19.102], [-9.83, 7.671, 22.72], [-9.822, 7.558, 20.268], [-9.83, 9.831, 23.919], [-9.828, 9.768, 19.129], [-4.223, 4.413, 22.754], [-4.234, 4.358, 20.32], [-4.199, 6.579, 23.903], [-4.118, 6.508, 19.119], [-6.068, 7.665, 22.744], [-6.036, 7.592, 20.303], [-6.087, 9.829, 23.913], [-6.119, 9.766, 19.127], [-0.466, 4.418, 22.742], [-0.486, 4.339, 20.3], [-0.448, 6.581, 23.915], [-0.41, 6.517, 19.127], [-2.313, 7.66, 22.754], [-2.292, 7.607, 20.321], [-2.336, 9.828, 23.901], [-2.41, 9.755, 19.118], [-0.02, 0.001, 16.196], [-3.315, -0.001, 16.192], [-6.593, -0.001, 16.179], [-9.846, 0.001, 16.163], [0.029, 3.248, 16.177], [-3.248, 3.248, 16.191], [-6.542, 3.25, 16.196], [-9.844, 3.25, 16.196], [-11.484, -1.632, 16.221], [-1.64, 1.62, 16.226], [-4.926, 1.624, 16.228], [-8.207, 1.63, 16.227], [-11.482, 1.63, 16.227], [-1.636, 4.872, 16.228], [-4.922, 4.868, 16.227], [-8.206, -1.632, 16.221], [-11.485, 1.624, 13.956], [-1.641, 4.872, 13.956], [-4.922, 4.872, 13.956], [-8.204, -1.624, 13.956], [-11.485, -1.624, 13.956], [-1.641, 1.624, 13.956], [-4.922, 1.624, 13.956], [-8.204, 1.624, 13.956], [-9.844, 3.248, 13.982], [-13.126, 3.248, 13.982], [-3.282, 0.0, 13.982], [-6.563, 0.0, 13.982], [-9.844, 0.0, 13.982], [-13.126, 0.0, 13.982], [-3.282, 3.248, 13.982], [-6.563, 3.248, 13.982], [-9.844, 0.0, 11.672], [-13.126, 0.0, 11.672], [-3.282, 3.248, 11.672], [-6.563, 3.248, 11.672], [-9.844, 3.248, 11.672], [-13.126, 3.248, 11.672], [-3.282, 0.0, 11.672], [-6.563, 0.0, 11.672], [-8.204, 1.624, 11.687], [-11.485, 1.624, 11.687], [-1.641, 4.872, 11.687], [-4.922, 4.872, 11.687], [-8.204, -1.624, 11.687], [-11.485, -1.624, 11.687], [-1.641, 1.624, 11.687], [-4.922, 1.624, 11.687], [-8.204, -1.624, 9.417], [-11.485, -1.624, 9.417], [-1.641, 1.624, 9.417], [-4.922, 1.624, 9.417], [-8.204, 1.624, 9.417], [-11.485, 1.624, 9.417], [-1.641, 4.872, 9.417], [-4.922, 4.872, 9.417], [-6.563, 0.0, 9.391], [-9.844, 0.0, 9.391], [0.0, 3.248, 9.391], [-3.282, 3.248, 9.391], [-6.563, 3.248, 9.391], [-9.844, 3.248, 9.391], [0.0, 6.496, 9.391], [-3.282, 0.0, 9.391], [-6.563, 3.248, 7.238], [-9.844, 3.248, 7.238], [0.0, 0.0, 7.238], [-3.282, 0.0, 7.238], [-6.563, 0.0, 7.238], [-9.844, 0.0, 7.238], [0.0, 3.248, 7.238], [-3.282, 3.248, 7.238], [-4.922, 4.872, 7.074], [-8.204, -1.624, 7.074], [-11.485, -1.624, 7.074], [-1.641, 1.624, 7.074], [-4.922, 1.624, 7.074], [-8.204, 1.624, 7.074], [-11.485, 1.624, 7.074], [-1.641, 4.872, 7.074]]}}], "notes_on_the_results": {"notes": ["a bond in the sheet has changed by over 10%, so the barriers only say where the free sheet's edges would lie"]}, "run_times": ["starting structure from the learned potential PET-MAD, 2 runs (92 to 108 atoms): 34 to 45 s each on 16 vCPUs (Intel Xeon).", "r²SCAN+rVV10 relaxation in our DFT code (92 atoms): 1,917 s on 16 vCPUs (AMD EPYC).", "r²SCAN+rVV10 single point in our DFT code, 2 runs (92 to 108 atoms): 154 to 158 s each on 60 vCPUs (AMD EPYC).", "r²SCAN+rVV10 single points on the whole and its two parts in our DFT code (92 atoms): 241 s on 16 vCPUs (AMD EPYC).", "r²SCAN+rVV10 relaxation in our DFT code (108 atoms): 261 s on 60 vCPUs (AMD EPYC).", "r²SCAN+rVV10 single points on the whole and its two parts in our DFT code (108 atoms): 171 s on 60 vCPUs (AMD EPYC)."]}